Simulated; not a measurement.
{"formula": "RbBaPaO4", "space_group": "I4mm", "property": "electric field gradients and quadrupole couplings", "method": {"name": "r²SCAN", "program": "dft", "known_error": "In our tests on 74 crystals, 83 quadrupole couplings of various elements lay typically 10% from the measured ones, and within 25% four times in five, though small ones can be far off."}, "notes": ["The gradients are for atoms at rest. Vzz is the tensor's principal value of largest size. A coupling is the size of eQVzz/h, for the isotope's tabulated quadrupole moment Q (Stone, IAEA, INDC(NDS)-0833, 2021). A site's number counts its element's sites in the structure's order. The gradients are calculated with harder PAW data than usual, which can change the gradients at elements other than Pa by about a tenth.", "Spin–orbit coupling is left out, which can move the gradients at and beside Pa. In our tests it moved some heavy elements' by next to nothing, and Bi's in Bi₂Se₃ by over half.", "The remaining notes are on the crystal's structure and ground state.", "Few compounds of Pa have been made, so a missing competing phase is likelier than usual.", "Where empty 5f levels set the gap, that in r²SCAN can be far narrower than a hybrid functional's, and we haven't tested it against measurement.", "With spin–orbit coupling a gap in r²SCAN is usually too narrow, so it needn't be nearer the real one than the gap without."], "structure": {"cell": {"a": 4.439, "c": 13.6}, "sites": [["Rb", "2a", 0, 0, 0], ["Ba", "2a", 0, 0, 0.3008], ["Pa", "2a", 0, 0, 0.6467], ["O", "2a", 0, 0, 0.493], ["O", "2a", 0, 0, 0.8007], ["O", "4b", 0, 0.5, 0.1606]], "relaxed_in": "r²SCAN", "starting_structure": "a calculated one from the Alexandria database"}, "values": {"sites": {"Rb": {"Vzz_1e21_V_per_m2": -3.23, "asymmetry": 0.0, "isotope": "87Rb", "quadrupole_coupling_size_MHz": 10.4, "highest_NQR_line_MHz": 5.21}, "Ba": {"Vzz_1e21_V_per_m2": -10.8, "asymmetry": 0.0, "isotope": "137Ba", "quadrupole_coupling_size_MHz": 61.6, "highest_NQR_line_MHz": 30.8}, "Pa": {"Vzz_1e21_V_per_m2": -7.59, "asymmetry": 0.0, "Vzz_axis": "along c (towards a neighbouring O)"}, "O1": {"Vzz_1e21_V_per_m2": -1.6, "asymmetry": 0.0, "isotope": "17O", "quadrupole_coupling_size_MHz": 0.992, "highest_NQR_line_MHz": 0.298}, "O2": {"Vzz_1e21_V_per_m2": -2.3, "asymmetry": 0.0, "isotope": "17O", "quadrupole_coupling_size_MHz": 1.42, "highest_NQR_line_MHz": 0.427}, "O3": {"Vzz_1e21_V_per_m2": 1.84, "asymmetry": 0.05, "isotope": "17O", "quadrupole_coupling_size_MHz": 1.14, "highest_NQR_line_MHz": 0.342}}}, "ground_state": {"method": "r²SCAN", "program": "dft", "energy_above_hull_meV_per_atom": 6, "magnetic_order": "none"}, "run_times": {"this_property": ["r²SCAN single point with electric field gradients (7 atoms, 288 k-points, 800 eV cutoff): 27 s on 4 vCPUs (AMD EPYC)."]}}